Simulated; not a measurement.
{"material": "amorphous La₂₇Te₇₃ oxide", "nominal_atomic_percent": {"La": 9.42, "O": 65.1, "Te": 25.48}, "how_its_cells_were_made": "The learned potential PET-MAD-S 1.6 cooled 6 melts of about 102 atoms (starting temperature 3200 to 4000 K) at 70 to 88 K/ps, with its pressure corrected to DFT's, to 45% of their starting temperature, and then to 300 K in a few ps. VASP, in r²SCAN+rVV10 without spin, then relaxed each glass's atoms and volume at 0 K. Springs kept the hot anions from pairing. So fast a quench leaves more disorder than a real glass has, and the composition may really crystallise or unmix.", "cells": 6, "density": {"method": "The volume that VASP's r²SCAN+rVV10 gave after the learned potential's quench.", "known_error": "It was 4% from the measured density (root mean square) in 45 oxide glasses and dense films.", "g_per_cm3": 5.55}, "thermal_conductivity": {"method": "Calculated by the harmonic theory of Allen and Feldman, in r²SCAN+rVV10 without spin, by our plane-wave PAW DFT code. That relaxed each cell's atoms again at its volume, to 0.003 eV/Å, and found its force constants by perturbation theory, at 500 eV and Γ. They were interpolated to 4×4×4 wavevectors, with the long-ranged forces of the Born charges. A mode's diffusivity sums its couplings to the others by the heat flux, and we gave that sum's delta function a Gaussian's standard deviation of 0.8 to 0.85 meV, which is four spacings of the lower half of the modes. The modes have Bose–Einstein statistics, and the structure is frozen at every temperature. Anharmonicity, the long free paths of sound waves, any electrons' heat and a film's interfaces are left out.", "known_error": "It usually reads low, and it failed its check on films. For about 55 bulk oxide glasses at room temperature, it gave a median 0.8 of the measured value, and 0.65 to 1.1 for eight in ten. About a quarter of those were measured as diffusivities, which we multiplied by our own heat capacities. For 19 oxide and nitride films the median was 0.8 too, but that range was 0.5 to 1.6, and it predicted the changes between one laboratory's films no better than assuming none. In–Zn and In–Ga–Zn oxides read 0.45 to 0.75, and no oxide of Hf or Zr could be checked. Other temperatures are nearly unchecked, and the cold values can be much lower still, as Si₃N₄'s was at 100 K.", "numerical_tests": "In tests on three to fourteen oxide cells each, other k-points, a higher cutoff or HSE06 moved the value at 300 K by under 2%. Twice the atoms moved Al₂O₃'s by 2%, and SiO₂'s by −1 ± 8%. VASP's force constants, with our own sum, agreed within 3% in two cells.", "cautions": ["Some of these results are doubtful; see the notes after them."], "at_300_k_w_per_m_k": 0.479, "its_standard_error_over_the_cells": 0.007, "by_cell_at_300_k_w_per_m_k": {"1": 0.464, "2": 0.466, "3": 0.51, "4": 0.474, "5": 0.476, "6": 0.481}, "thermal_diffusivity_at_300_k_mm2_per_s": 0.243, "by_temperature_w_per_m_k": {"100 K": 0.296, "150 K": 0.37, "200 K": 0.419, "250 K": 0.454, "300 K": 0.479, "400 K": 0.51, "500 K": 0.527, "600 K": 0.538}, "notes_on_the_results": {"cautions": ["In cell 1, some interpolated modes away from Γ are imaginary, and are left out."]}}, "minimum_thermal_conductivity": {"method": "Cahill and Pohl's formula, for comparison, with the speeds of sound from Voigt's averages of VASP's r²SCAN+rVV10 elastic constants. For those a learned potential proposed how the ions follow a strain.", "known_error": "For about 75 oxides and nitrides, the value at 300 K was a median 1.0 times the measured one, and 0.7 to 1.6 for eight in ten. Such cells' Young's moduli average about a fifth under the measured ones, so the speeds are probably a tenth low.", "longitudinal_and_transverse_speeds_km_per_s": [3.14, 1.72], "at_300_k_w_per_m_k": 0.54, "at_high_temperature_w_per_m_k": 0.56}, "thermodynamics": {"method": "Our harmonic sums over the same r²SCAN+rVV10 modes of our DFT code, at constant volume.", "known_error": "They weren't checked against measurements. They leave out anharmonicity, expansion, the glass transition and the configurational entropy.", "heat_capacity_j_per_g_k": {"100 K": 0.185, "150 K": 0.25, "200 K": 0.296, "250 K": 0.33, "300 K": 0.355, "400 K": 0.387, "500 K": 0.405, "600 K": 0.416}, "vibrational_entropy_at_300_k_j_per_k_and_mole_of_atoms": 25.4, "zero_point_energy_mev_per_atom": 58.7}, "vibrations": {"method": "Our sums over the same harmonic r²SCAN+rVV10 modes and Allen–Feldman diffusivities of our DFT code, with the cells pooled. A participation ratio is 1 where all atoms share a mode's energy equally.", "known_error": "They weren't checked against measurements. In four cells of various glasses, VASP's wavenumbers agreed within about 5 cm⁻¹ (root mean square). So small a cell describes the lowest band poorly, and overstates a localised mode's participation ratio.", "columns": ["per cent of the modes", "their mean diffusivity in mm²/s", "per cent of the conductivity at 300 K", "their mean participation ratio at Γ", "per cent of the infrared intensity at Γ, by the Born charges of every cell"], "by_wavenumber_per_cm": {"0 to 50": [5.2, 0.501, 13.4, 0.28, 0.6], "50 to 100": [12.5, 0.326, 20.7, 0.31, 2.1], "100 to 150": [12.4, 0.264, 16.4, 0.36, 4.9], "150 to 200": [11.0, 0.222, 11.8, 0.39, 6.2], "200 to 250": [8.5, 0.19, 7.6, 0.34, 7.2], "250 to 300": [7.4, 0.197, 6.5, 0.27, 9.1], "300 to 350": [7.0, 0.205, 6.0, 0.28, 9.5], "350 to 400": [6.3, 0.193, 4.8, 0.25, 7.4], "400 to 450": [4.2, 0.169, 2.6, 0.18, 4.9], "450 to 500": [3.2, 0.136, 1.5, 0.1, 4.6], "500 to 550": [1.7, 0.088, 0.5, 0.07, 3.2], "550 to 600": [2.9, 0.15, 1.2, 0.1, 9.8], "600 to 650": [4.4, 0.185, 2.1, 0.14, 11.6], "650 to 700": [4.2, 0.206, 2.0, 0.17, 9.2], "700 to 750": [4.9, 0.191, 1.9, 0.16, 6.0], "750 to 800": [3.9, 0.117, 0.8, 0.11, 3.1], "800 to 850": [0.6, 0.08, 0.1, 0.05, 0.7]}}, "dielectric_response": {"method": "Perturbation theory in r²SCAN+rVV10 by our DFT code, on a shifted 2×2×2 mesh, with the ions' part from the harmonic modes at Γ. One soft mode can dominate that part in a cell, so these are medians over every cell.", "known_error": "These weren't themselves checked against measurements. In 356 oxide cells both constants were a median 2% above those of a method in VASP, whose static constant erred by about 25% against measured oxides. That one was 1.6 to 1.8 times too high for five of nine films with much La or Zr, and only 0.4 to 0.6 of the four highest measured constants, those of Nb₂O₅, SrTa₂O₆, LaLuO₃ and a bismuth borate.", "electronic_dielectric_constant": 4.17, "static_dielectric_constant": 20.9, "mean_born_charges_e": {"La": 4.37, "O": -2.14, "Te": 3.85}}, "run_times": ["r²SCAN+rVV10 relaxation, perturbation theory with a field and Allen–Feldman sums in our DFT code, 6 runs (98 to 103 atoms): 585 to 1,078 s each on 16 vCPUs (AMD EPYC)."]}